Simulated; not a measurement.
{"series": "Crystals of Cr with 2 ligands bound by 4 C and 1 N", "what_changes": "the ligands, or the crystal's form", "about": "These values are gathered from the members' own records, and the series may have further members that aren't given here. A pair of members is compared in the methods that have both. The methods disagree on it if two put it in opposite orders, each by more than any stated margin, and it's otherwise too close to tell if one is within that margin. Signs are counted likewise. A percentage is null where the mean size is within the margin. Agreement between methods doesn't show that they're right.", "quantities": [{"quantity": "the static energy of sublimation, in kJ/mol", "methods_and_checks": ["Plane-wave PAW DFT in VASP 6.6.1, at 520 eV, without spin–orbit coupling. rev-vdW-DF2 relaxed the crystal, with its cell and in its starting symmetry unless a mode at Γ proved clearly unstable, and the free molecule. r²SCAN-D4, r²SCAN+rVV10 and, in all but the dearest crystals, PBE0-D4 are single points on those structures. The compound is taken to stay this crystal and to evaporate whole: melting, other crystal forms, the loss of a ligand and decomposition weren't calculated, so a value doesn't show that it can be sublimed. In a check against measurements, rev-vdW-DF2 met our marks for enthalpies and temperatures, but missed our mark for changes between like compounds. They're mostly halides, carbonyls, cyclopentadienyls and β-diketonates, with no amide or alkoxide. Some vibrations, single points and gases' shapes were redone after its first scores. On 69 measured crystals the enthalpy's mean error was 13% in rev-vdW-DF2, 13% in r²SCAN-D4, 19% in r²SCAN+rVV10 and 11% in PBE0-D4, with biases of +8%, +3%, +17% and +3%. Part of that is the measurements', as two of one compound differ by 13% on average, in the 39 that have several. In rev-vdW-DF2 the change between 92 like pairs was off by 14 kJ/mol (81% of its mean size), with the right sign in 40 of the 53 changes of 10 kJ/mol or more. On 29, the kelvins at which a measured pressure is reached were off by 8%, 12%, 8% and 12%, in that order of methods, and the pressures by a mean 1.0, 1.6, 1.0 and 1.7 powers of ten. For the 16 metal-organics, hypothetical packings included, log10 of the calculated pressure over the measured one averaged +1.2, +1.9, +0.1 and +2.4, and 9 M(acac)3's entropies of sublimation were 12 to 20% too high, which r²SCAN+rVV10's high enthalpies offset. Hypothetical packings were off by 24% in 25 enthalpies and 15% in 6 temperatures, in rev-vdW-DF2. The worst temperature, ZrBr4's, was off by -44%."], "members": [{"member": "Cr(C12H20N)2 (C12H20N is CC(C)(C)c1ccc(C(C)(C)C)[n-]1) in P-42_1c, COD 7030454", "rev-vdW-DF2": 133.0, "r²SCAN-D4": 113.8, "r²SCAN+rVV10": 136.5, "PBE0-D4": 107.9}, {"member": "Cr(C14H24N)2 (C14H24N is Cc1c(C(C)(C)C)[n-]c(C(C)(C)C)c1C) in P2_1/c, COD 7030455", "rev-vdW-DF2": 132.5, "r²SCAN-D4": 111.8, "r²SCAN+rVV10": 135.7}], "agreement": {"margin": 2.0, "all methods": {"on_each_member's_sign": {"agree": 2, "disagree": 0}, "on_each_pair's_order": {"agree": 0, "disagree": 0, "too_close_to_tell": 1}}, "r²SCAN-D4 against rev-vdW-DF2": {"on_each_member's_sign": {"agree": 2, "disagree": 0}, "on_each_pair's_order": {"agree": 0, "disagree": 0, "too_close_to_tell": 1}, "mean_difference": -20.0, "mean_absolute_difference_as_percent_of_the_mean_size": 15.0, "mean_absolute_difference_in_changes_between_members_as_percent_of_their_mean_size": null}, "r²SCAN+rVV10 against rev-vdW-DF2": {"on_each_member's_sign": {"agree": 2, "disagree": 0}, "on_each_pair's_order": {"agree": 0, "disagree": 0, "too_close_to_tell": 1}, "mean_difference": 3.35, "mean_absolute_difference_as_percent_of_the_mean_size": 2.5, "mean_absolute_difference_in_changes_between_members_as_percent_of_their_mean_size": null}}}]}